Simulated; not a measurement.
{"film": "amorphous SiBCN with 8% H", "gas": "CH₃OH", "bond": "B–C", "reaction": "B–C + CH₃OH → B–OCH₃ + H–C", "method": "Plane-wave PAW DFT in VASP 6.6.1, at Γ, in fixed periodic cells with one molecule and no spin. The learned potential PET-MAD, with D3(BJ), proposed paths from each bond's roomiest sides, chose the bonds that DFT repeats, and chose the optimiser's steps. r²SCAN+rVV10 converged every minimum and saddle on its own forces at 400 eV, and relaxed down both sides of each saddle. Vibrations, and the energies that an outcome or a doubt quotes, are also at those settings. The other energies are single points at those structures, at 600 eV and with harder PAW datasets for most non-metals, in r²SCAN+rVV10, r²SCAN, rev-vdW-DF2 and PBE0-D3(BJ), of which the last three may prefer other structures. The top and the products were also tried as a triplet and with opposed spins, in r²SCAN+rVV10.", "cells": "The film is modelled by 5 periodic cells, with no surface, which were chosen from 12 for a low energy and a wide gap. Each was built from chosen groups, with no dangling bond, by Wooten, Winer and Weaire's bond switching on our own rough springs, at a chosen 2.3 g/cm³, so its chemistry is assumed, and a deposited film has more defects. The learned potential PET-MAD-S 1.6 then relaxed each, with or without a brief anneal, and kept whichever of 20 or more local disturbances lowered it, and r²SCAN+rVV10 relaxed it to zero stress. Relaxing them broke a few bonds in four of the five, so their gaps and their easiest reactions may be those of defects. This record uses 3 of them, with their atoms relaxed again in VASP.", "atoms_in_a_cell": {"Si": 28, "B": 24, "N": 54, "C": 8, "H": 10}, "check_against_measurements": "These reactions missed our check against the literature, which is thin, and covers only H₂O and H₂ at Si–O, Ge–O, Si–Si and Si–N. With zero-point energies, r²SCAN+rVV10's lowest energies of reaction were 0.5 to 1.6 eV under four measured enthalpies, in silica, a sodium silicate and amorphous silicon, with one sign right. That mean error of 1.1 eV, or 530% of their size, misses both our first mark of 35% and the looser 0.3 eV that replaced it. Looking afterwards, we found each measured value between our lowest and typical ones, so these quickly made cells' most strained bonds are probably weaker than those that such measurements see. Only two of three measured orders were right, as H₂ came out harder to free from silicon than from its nitride. Two barriers met their mark of 25% on average, which says little: H₂'s release from silicon was 36% too high, and SiO₂'s typical barrier for H₂O matched a value that a model only extrapolates from the growth of cracks.", "known_errors": "In 14 such reactions of small molecules, all four functionals put the top too low against CCSD(T), by 0.16 to 0.23 eV on average (12 to 18%). So their agreement doesn't bound the error, and a rate may be 10³ to 10⁴ times too high at 25 °C, though tunnelling would raise the true one. Their energies of reaction were 0.03 to 0.05 eV off (4 to 8%). At 26 bonds in films, none of them a sulphide or selenide, our second DFT code agreed in r²SCAN+rVV10 to about 0.01 eV (1 to 2%). So did a 2×2×2 mesh, but for In₂O₃ and silicon's Si–Si, where it was 0.05 to 0.08 eV higher (3 to 13%). The search can miss the molecule's lowest pose near a bond, which leaves a barrier too low. The rest is by the learned potential. In a cell twice as wide, tops moved by 0.05 eV on average (3%) and products by 0.08 eV (13%), mostly down. The choice of random bonds leaves a typical value unsure by about 0.2 eV (11% of a top, and 27% of an energy of reaction), and a lowest value depends on these cells' few most strained bonds. In eight cases of silicon's compounds with no metal, a search with twice the effort moved no lowest or median top or energy of reaction by over 0.07 eV (7% of their mean size).", "definitions": "The molecule H–Y splits across one of the film's bonds M–X, to give M–Y and X–H. Here M is B, X is C, and Y is the molecule's O. Energies over the free gas include the strain of making room in a cell of fixed volume, which a surface would spare, and which can outweigh the bonds' own energies in a dense film or for a large molecule. The molecule reacts alone, inside the film. A second molecule, a surface, a charge or a radical can lower the barrier greatly. Other reactions, as where H goes to an atom that isn't bonded to M, weren't searched, and may be easier or end lower. These products too may lie lower once they have moved further apart. The top is the path's highest saddle, and the barrier counts from the lowest minimum found before it, which is usually the intact molecule near the bond or bound to M. Its way through the film to that minimum isn't included, and may be the slower step. The potential also proposed other forms of the molecule and of the products near the path's two ends, and the ways between those and the path weren't followed. The energy of reaction is that of the products' lowest form found. Where the film relaxed lower once the gas was taken away, energies count from that. Rates are for one bond, by harmonic transition-state theory, with no tunnelling or back reaction. Only the molecule, M, X and X's own H vibrate, none more softly than 60 cm⁻¹. A prefactor goes with the barrier as given, and so holds the zero-point term. The rate at 1 bar is the rate once there times the chance that a molecule is there, in equilibrium with an ideal gas, and free energies have each gas at 1 bar. The film needn't last at these temperatures.", "search": "The cells have 42 such bonds. The potential searched 24 at random, and 15 more whose tops or products were their cell's lowest in a quicker look at the rest. At the random ones it found other bonds reacting too or instead at 8, a saddle at 7, the molecule splitting at another bond first at 4, products that didn't last at 3 and no path at 2. Those counts aren't DFT's. At each bond with a barrier the potential then tried eight more poses of the intact molecule, and any in which the film had moved far or settled was passed over. DFT relaxed the lowest if it looked likely to add at least 0.08 eV and a tenth to the barrier, beyond any lasting change of the film at the path's start. ", "summary_eV": {"the lowest top over the free gas": {"r²SCAN+rVV10": 0.82, "r²SCAN": 1.27, "rev-vdW-DF2": 0.89, "PBE0-D3(BJ)": 0.75, "note": "Of the 7 bonds studied, the molecule splits at another bond first at 2. By the potential, the molecule splits at another bond first at 4 of 24 random bonds, so it may have easier ways to react."}, "the barrier at the bond with the lowest top": {"r²SCAN+rVV10": 1.56, "r²SCAN": 1.54, "rev-vdW-DF2": 1.61, "PBE0-D3(BJ)": 1.5, "note": "Of the 7 bonds studied, the molecule splits at another bond first at 2. By the potential, the molecule splits at another bond first at 4 of 24 random bonds, so it may have easier ways to react."}, "the lowest energy of reaction": {"r²SCAN+rVV10": -2.27, "r²SCAN": -1.82, "rev-vdW-DF2": -2.22, "PBE0-D3(BJ)": -2.25, "note": "M and X stay bonded."}, "a typical top over the free gas": {"r²SCAN+rVV10": 1.79, "r²SCAN": 2.26, "rev-vdW-DF2": 1.88, "PBE0-D3(BJ)": 1.75, "note": "It's over 3 bonds. The potential found a path of this reaction's own at only 7 of 24 random bonds."}, "a typical barrier": {"r²SCAN+rVV10": 2.81, "r²SCAN": 2.84, "rev-vdW-DF2": 2.82, "PBE0-D3(BJ)": 2.74, "note": "It's over 3 bonds. The potential found a path of this reaction's own at only 7 of 24 random bonds."}, "a typical energy of reaction": {"r²SCAN+rVV10": 0.64, "r²SCAN": 1.08, "rev-vdW-DF2": 0.85, "PBE0-D3(BJ)": 0.58, "note": "It's over 3 bonds. The potential found a path of this reaction's own at only 7 of 24 random bonds."}}, "methods_agree_on": {"the sign of the lowest energy of reaction": true, "the sign of a typical energy of reaction": true, "the order of the bonds' tops": true, "the order of their energies of reaction": true}, "bonds": [{"cell": 1, "atoms_M_and_X": [36, 98], "chosen_for": "a low top", "outcome": "The path has one saddle. The products' lowest form is 0.27 eV under the path's own end.", "over_the_free_gas_and_the_bare_film_eV": {"before the top": {"r²SCAN+rVV10": -0.74, "r²SCAN": -0.28, "rev-vdW-DF2": -0.72, "PBE0-D3(BJ)": -0.75}, "top": {"r²SCAN+rVV10": 0.82, "r²SCAN": 1.27, "rev-vdW-DF2": 0.89, "PBE0-D3(BJ)": 0.75}, "products": {"r²SCAN+rVV10": -1.2, "r²SCAN": -0.78, "rev-vdW-DF2": -0.97, "PBE0-D3(BJ)": -1.14}}, "barrier_eV": {"r²SCAN+rVV10": 1.56, "r²SCAN": 1.54, "rev-vdW-DF2": 1.61, "PBE0-D3(BJ)": 1.5}, "r²SCAN+rVV10": {"zero-point_energies_to_add_eV": {"before the top": 0.08, "top": -0.04, "products": 0.1}, "top's_imaginary_wavenumber_with_the_rest_of_the_film_held_per_cm": 1008, "bare_film": {"M's_neighbours_Å": "N 1.46, N 1.46, C 1.65", "X's_neighbours_Å": "B 1.62, B 1.65, B 1.65, Si 1.84", "angles_at_X_from_M_degrees": [103, 113, 117], "distances_Å": {"M–X": 1.65}, "Bader_charges": {"M": 2.12, "X": -2.61}, "gap_at_Γ_eV": {"r²SCAN+rVV10": 2.67, "PBE0-D3(BJ)": 4.09}}, "before the top": {"distances_Å": {"M–X": 1.71, "M–Y": 1.74, "Y–H": 0.98, "X–H": 2.84}, "Bader_charges": {"M": 2.15, "X": -2.59, "Y": -1.24, "H": 0.65}, "Y's_neighbours_Å": "H 0.98, C 1.44", "gap_at_Γ_eV": {"r²SCAN+rVV10": 2.95, "PBE0-D3(BJ)": 4.52}}, "top": {"distances_Å": {"M–X": 2.42, "M–Y": 1.5, "Y–H": 1.1, "X–H": 1.61}, "Bader_charges": {"M": 2.25, "X": -2.54, "Y": -1.35, "H": 0.56}, "gap_at_Γ_eV": {"r²SCAN+rVV10": 2.93, "PBE0-D3(BJ)": 4.46}}, "products": {"distances_Å": {"M–X": 3.06, "M–Y": 1.36, "Y–H": 2.83, "X–H": 1.09}, "Bader_charges": {"M": 2.31, "X": -2.05, "Y": -1.38, "H": -0.02}, "Y's_neighbours_Å": "B 1.36, C 1.43", "gap_at_Γ_eV": {"r²SCAN+rVV10": 2.73, "PBE0-D3(BJ)": 4.17}}, "atoms_about_M_at_the_top_Å": "B(M) 0.00 0.00 0.00; N -0.35 1.30 0.47; N -0.12 -1.24 0.78; O(Y) 1.00 0.09 -1.12; H(H) 0.14 -0.20 -1.75; C(X) -1.46 -0.40 -1.89; C 2.25 -0.61 -0.99; H 2.56 -0.51 0.04; Si -1.01 1.37 2.03; Si -1.36 2.24 -0.52; Si 0.14 -1.11 2.50; Si -0.82 -2.66 -0.03; N 0.26 0.60 2.86; H 2.12 -1.66 -1.25; N -0.30 -2.53 -1.68; B -2.83 0.08 -1.33; N -2.84 1.25 -0.43; B -0.83 -1.62 -2.62; N -0.68 2.37 -2.07; H 2.96 -0.11 -1.64; Si -1.44 1.06 -2.92; N -0.44 -1.73 -4.06; N -0.55 0.86 -4.33; N -4.14 -0.30 -2.05; N -3.03 1.63 -3.11", "rates": {"25 °C": {"log10_prefactor_per_s": 14.5, "log10_rate_once_there_per_s": -11.8, "log10_rate_at_1_bar_per_s": -11.8, "its_range_over_the_methods": [-17.4, -10.9], "free_energy_of_reaction_eV": -0.57}, "400 °C": {"log10_prefactor_per_s": 13.6, "log10_rate_once_there_per_s": 2.0, "log10_rate_at_1_bar_per_s": -2.3, "its_range_over_the_methods": [-5.6, -1.8], "free_energy_of_reaction_eV": 0.11}, "900 °C": {"log10_prefactor_per_s": 13.3, "log10_rate_once_there_per_s": 6.7, "log10_rate_at_1_bar_per_s": 0.5, "its_range_over_the_methods": [-1.4, 0.8], "free_energy_of_reaction_eV": 0.99}}}}, {"cell": 1, "atoms_M_and_X": [40, 104], "chosen_for": "low products", "outcome": "By the potential, the molecule splits at another bond first, so only these products are given, as DFT relaxed them from the potential's. M and X stay bonded in the products.", "over_the_free_gas_and_the_bare_film_eV": {"products": {"r²SCAN+rVV10": -2.27, "r²SCAN": -1.82, "rev-vdW-DF2": -2.22, "PBE0-D3(BJ)": -2.25}}, "r²SCAN+rVV10": {"zero-point_energies_to_add_eV": {"products": 0.08}, "bare_film": {"M's_neighbours_Å": "N 1.34, C 1.42", "X's_neighbours_Å": "B 1.42, Si 1.77, Si 1.87", "angles_at_X_from_M_degrees": [117, 125], "distances_Å": {"M–X": 1.42}, "Bader_charges": {"M": 2.06, "X": -2.62}, "gap_at_Γ_eV": {"r²SCAN+rVV10": 2.67, "PBE0-D3(BJ)": 4.09}}, "products": {"distances_Å": {"M–X": 1.6, "M–Y": 1.37, "Y–H": 2.42, "X–H": 1.11}, "Bader_charges": {"M": 2.24, "X": -2.04, "Y": -1.39, "H": 0.06}, "Y's_neighbours_Å": "B 1.37, C 1.42", "gap_at_Γ_eV": {"r²SCAN+rVV10": 2.48, "PBE0-D3(BJ)": 3.91}}, "atoms_about_M_in_the_products_Å": "B(M) 0.00 0.00 0.00; O(Y) -0.88 -0.98 -0.36; N 0.90 0.62 -0.93; C(X) -0.24 0.27 1.56; H(H) -1.35 0.36 1.60; C -0.75 -1.78 -1.53; H 0.27 -2.15 -1.65; Si 0.82 2.22 -1.59; H -1.05 -1.22 -2.43; Si -0.07 -1.42 2.57; Si 2.24 0.29 -1.95; Si 0.26 1.59 2.73; H -1.43 -2.63 -1.42; N -0.10 -2.89 1.64; H -1.06 -3.19 1.44; H -3.42 1.15 1.07; N 1.42 -1.42 3.39; N -1.29 -1.24 3.74; N -0.89 1.71 3.97; N -3.72 2.03 1.47; Si -1.95 0.30 4.19; N -3.47 0.46 3.51", "rates": {"25 °C": {"free_energy_of_reaction_eV": -1.64}, "400 °C": {"free_energy_of_reaction_eV": -0.92}, "900 °C": {"free_energy_of_reaction_eV": 0.0}}}}, {"cell": 1, "atoms_M_and_X": [51, 103], "chosen_for": "being typical", "outcome": "The path has one saddle. The barrier counts from another minimum of the molecule's, which lies 0.63 eV under the path's start. That minimum was found close by in another search, which may not be among these runs. The molecule rests on another atom than M, and the barrier includes its move from there, where it may split more easily.", "over_the_free_gas_and_the_bare_film_eV": {"before the top": {"r²SCAN+rVV10": -1.14, "r²SCAN": -0.68, "rev-vdW-DF2": -1.08, "PBE0-D3(BJ)": -1.15}, "top": {"r²SCAN+rVV10": 1.66, "r²SCAN": 2.11, "rev-vdW-DF2": 1.68, "PBE0-D3(BJ)": 1.65}, "products": {"r²SCAN+rVV10": -0.08, "r²SCAN": 0.36, "rev-vdW-DF2": -0.01, "PBE0-D3(BJ)": -0.03}}, "barrier_eV": {"r²SCAN+rVV10": 2.8, "r²SCAN": 2.79, "rev-vdW-DF2": 2.76, "PBE0-D3(BJ)": 2.8}, "r²SCAN+rVV10": {"zero-point_energies_to_add_eV": {"before the top": 0.05, "top": -0.06, "products": 0.1}, "top's_imaginary_wavenumber_with_the_rest_of_the_film_held_per_cm": 1157, "bare_film": {"M's_neighbours_Å": "N 1.43, N 1.44, C 1.55", "X's_neighbours_Å": "B 1.55, B 1.59, Si 1.82, Si 1.90", "angles_at_X_from_M_degrees": [99, 111, 118], "distances_Å": {"M–X": 1.55}, "Bader_charges": {"M": 2.18, "X": -2.74}, "gap_at_Γ_eV": {"r²SCAN+rVV10": 2.67, "PBE0-D3(BJ)": 4.09}}, "before the top": {"distances_Å": {"M–X": 1.54, "M–Y": 4.85, "Y–H": 1.07, "X–H": 5.31}, "Bader_charges": {"M": 2.18, "X": -2.74, "Y": -1.33, "H": 0.61}, "Y's_neighbours_Å": "H 1.07, C 1.45, B 1.50", "other_bonds_changed": {"made": {"B–O(Y)": 1}}, "gap_at_Γ_eV": {"r²SCAN+rVV10": 2.62, "PBE0-D3(BJ)": 4.04}}, "top": {"distances_Å": {"M–X": 1.83, "M–Y": 1.55, "Y–H": 1.34, "X–H": 1.33}, "Bader_charges": {"M": 2.26, "X": -2.48, "Y": -1.28, "H": 0.37}, "gap_at_Γ_eV": {"r²SCAN+rVV10": 2.72, "PBE0-D3(BJ)": 4.15}}, "products": {"distances_Å": {"M–X": 2.75, "M–Y": 1.36, "Y–H": 2.73, "X–H": 1.06}, "Bader_charges": {"M": 2.32, "X": -2.15, "Y": -1.39, "H": 0.04}, "Y's_neighbours_Å": "B 1.36, C 1.44", "gap_at_Γ_eV": {"r²SCAN+rVV10": 2.83, "PBE0-D3(BJ)": 4.25}}, "atoms_about_M_at_the_top_Å": "B(M) 0.00 0.00 0.00; H(H) -0.28 1.29 0.60; N 0.07 -1.17 0.86; N -0.07 -0.14 -1.47; O(Y) 1.04 1.04 0.49; C(X) -1.54 0.88 0.47; B 0.36 -1.38 -2.08; Si -0.66 -2.46 0.05; C 2.02 1.62 -0.39; H 1.86 1.35 -1.43; Si -0.39 1.27 -2.40; Si -0.69 -1.26 2.35; B -1.76 1.12 2.02; Si -2.98 -0.35 -0.03; N -2.28 -1.94 -0.22; Si -1.65 2.50 -0.37; N -0.34 2.74 -1.43; N -1.03 0.33 2.97; H 2.99 1.23 -0.09; H 2.01 2.71 -0.29; H 3.13 -0.31 1.41; N -1.75 3.72 0.78; N -2.90 1.90 2.46", "rates": {"25 °C": {"log10_prefactor_per_s": 14.4, "log10_rate_once_there_per_s": -32.9, "log10_rate_at_1_bar_per_s": -32.9, "its_range_over_the_methods": [-33.0, -32.3], "free_energy_of_reaction_eV": 0.58}, "400 °C": {"log10_prefactor_per_s": 13.5, "log10_rate_once_there_per_s": -7.4, "log10_rate_at_1_bar_per_s": -8.7, "its_range_over_the_methods": [-12.1, -8.7], "free_energy_of_reaction_eV": 1.3}, "900 °C": {"log10_prefactor_per_s": 13.3, "log10_rate_once_there_per_s": 1.3, "log10_rate_at_1_bar_per_s": -3.3, "its_range_over_the_methods": [-5.3, -3.3], "free_energy_of_reaction_eV": 2.22}}}}, {"cell": 2, "atoms_M_and_X": [43, 104], "chosen_for": "a low top", "outcome": "The path has one saddle. The barrier counts from another minimum of the molecule's, which lies 0.90 eV under the path's start. The products' lowest form is 0.20 eV under the path's own end.", "over_the_free_gas_and_the_bare_film_eV": {"before the top": {"r²SCAN+rVV10": -0.67, "r²SCAN": -0.25, "rev-vdW-DF2": -0.61, "PBE0-D3(BJ)": -0.63}, "top": {"r²SCAN+rVV10": 1.01, "r²SCAN": 1.46, "rev-vdW-DF2": 1.03, "PBE0-D3(BJ)": 1.03}, "products": {"r²SCAN+rVV10": -0.44, "r²SCAN": -0.03, "rev-vdW-DF2": -0.36, "PBE0-D3(BJ)": -0.4}}, "barrier_eV": {"r²SCAN+rVV10": 1.68, "r²SCAN": 1.71, "rev-vdW-DF2": 1.65, "PBE0-D3(BJ)": 1.66}, "r²SCAN+rVV10": {"zero-point_energies_to_add_eV": {"before the top": 0.05, "top": -0.07, "products": 0.09}, "top's_imaginary_wavenumber_with_the_rest_of_the_film_held_per_cm": 1303, "bare_film": {"M's_neighbours_Å": "N 1.44, N 1.48, C 1.53", "X's_neighbours_Å": "B 1.53, B 1.56, Si 1.83, Si 2.08", "angles_at_X_from_M_degrees": [86, 113, 129], "distances_Å": {"M–X": 1.53}, "Bader_charges": {"M": 2.16, "X": -2.67}, "gap_at_Γ_eV": {"r²SCAN+rVV10": 2.74, "PBE0-D3(BJ)": 4.3}}, "before the top": {"distances_Å": {"M–X": 1.52, "M–Y": 3.56, "Y–H": 0.97, "X–H": 5.09}, "Bader_charges": {"M": 2.16, "X": -2.68, "Y": -1.2, "H": 0.62}, "Y's_neighbours_Å": "H 0.97, C 1.42", "gap_at_Γ_eV": {"r²SCAN+rVV10": 2.69, "PBE0-D3(BJ)": 4.25}}, "top": {"distances_Å": {"M–X": 1.65, "M–Y": 1.62, "Y–H": 1.23, "X–H": 1.44}, "Bader_charges": {"M": 2.24, "X": -2.49, "Y": -1.25, "H": 0.46}, "gap_at_Γ_eV": {"r²SCAN+rVV10": 2.77, "PBE0-D3(BJ)": 4.33}}, "products": {"distances_Å": {"M–X": 2.8, "M–Y": 1.37, "Y–H": 2.91, "X–H": 1.09}, "Bader_charges": {"M": 2.3, "X": -2.0, "Y": -1.37, "H": -0.02}, "Y's_neighbours_Å": "B 1.37, C 1.43", "gap_at_Γ_eV": {"r²SCAN+rVV10": 2.8, "PBE0-D3(BJ)": 4.37}}, "atoms_about_M_at_the_top_Å": "B(M) 0.00 0.00 0.00; N -1.34 0.10 0.67; N 0.65 1.31 -0.37; H(H) 0.36 -1.49 -0.05; O(Y) 0.91 -0.98 0.92; C(X) -0.04 -0.98 -1.33; H -1.32 0.28 1.67; B -0.51 2.24 -0.22; C 0.53 -1.06 2.31; Si -0.86 0.74 -2.40; B 1.40 -1.25 -1.94; Si 1.74 1.24 -1.69; H 0.53 -0.05 2.73; Si -2.63 -0.94 0.16; H -0.45 -1.52 2.43; N 2.45 -0.33 -1.85; Si -0.90 -2.56 -1.73; N 0.64 1.09 -3.17; N -2.36 -2.39 -0.77; H 1.28 -1.65 2.81; H 0.73 -3.41 1.40; H 3.59 -0.88 0.83; N 1.71 -2.52 -2.52; N 0.22 -3.83 -1.17; B 1.63 -3.42 -1.38; N 3.69 -1.58 1.57; N -1.04 -2.49 -3.52", "rates": {"25 °C": {"log10_prefactor_per_s": 13.4, "log10_rate_once_there_per_s": -15.0, "log10_rate_at_1_bar_per_s": -15.0, "its_range_over_the_methods": [-20.3, -14.4], "free_energy_of_reaction_eV": 0.21}, "400 °C": {"log10_prefactor_per_s": 12.2, "log10_rate_once_there_per_s": -0.4, "log10_rate_at_1_bar_per_s": -3.8, "its_range_over_the_methods": [-7.1, -3.8], "free_energy_of_reaction_eV": 0.94}, "900 °C": {"log10_prefactor_per_s": 11.9, "log10_rate_once_there_per_s": 4.6, "log10_rate_at_1_bar_per_s": -0.4, "its_range_over_the_methods": [-2.4, -0.4], "free_energy_of_reaction_eV": 1.87}}}}, {"cell": 2, "atoms_M_and_X": [44, 97], "chosen_for": "being typical", "outcome": "The path has one saddle. The barrier counts from another minimum of the molecule's, which lies 1.82 eV under the path's start. The molecule rests on another atom than M, and the barrier includes its move from there, where it may split more easily.", "over_the_free_gas_and_the_bare_film_eV": {"before the top": {"r²SCAN+rVV10": -1.04, "r²SCAN": -0.6, "rev-vdW-DF2": -0.89, "PBE0-D3(BJ)": -1.0}, "top": {"r²SCAN+rVV10": 2.37, "r²SCAN": 2.85, "rev-vdW-DF2": 2.47, "PBE0-D3(BJ)": 2.28}, "products": {"r²SCAN+rVV10": 1.33, "r²SCAN": 1.78, "rev-vdW-DF2": 1.58, "PBE0-D3(BJ)": 1.21}}, "barrier_eV": {"r²SCAN+rVV10": 3.41, "r²SCAN": 3.45, "rev-vdW-DF2": 3.36, "PBE0-D3(BJ)": 3.27}, "r²SCAN+rVV10": {"zero-point_energies_to_add_eV": {"before the top": 0.09, "top": -0.01, "products": 0.16}, "top's_imaginary_wavenumber_with_the_rest_of_the_film_held_per_cm": 1183, "bare_film": {"M's_neighbours_Å": "N 1.44, N 1.52, C 1.60", "X's_neighbours_Å": "B 1.59, B 1.60, Si 1.90, Si 1.93", "angles_at_X_from_M_degrees": [92, 118, 121], "distances_Å": {"M–X": 1.6}, "Bader_charges": {"M": 2.13, "X": -2.61}, "gap_at_Γ_eV": {"r²SCAN+rVV10": 2.74, "PBE0-D3(BJ)": 4.3}}, "before the top": {"distances_Å": {"M–X": 1.6, "M–Y": 5.91, "Y–H": 0.97, "X–H": 5.42}, "Bader_charges": {"M": 2.13, "X": -2.62, "Y": -1.27, "H": 0.65}, "Y's_neighbours_Å": "H 0.97, C 1.46, Si 1.98", "other_bonds_changed": {"made": {"Si–O(Y)": 1}}, "gap_at_Γ_eV": {"r²SCAN+rVV10": 2.79, "PBE0-D3(BJ)": 4.36}}, "top": {"distances_Å": {"M–X": 1.92, "M–Y": 1.53, "Y–H": 1.23, "X–H": 1.35}, "Bader_charges": {"M": 2.23, "X": -2.43, "Y": -1.33, "H": 0.45}, "gap_at_Γ_eV": {"r²SCAN+rVV10": 2.75, "PBE0-D3(BJ)": 4.32}}, "products": {"distances_Å": {"M–X": 2.59, "M–Y": 1.36, "Y–H": 1.77, "X–H": 1.08}, "Bader_charges": {"M": 2.31, "X": -2.04, "Y": -1.4, "H": 0.05}, "Y's_neighbours_Å": "B 1.36, C 1.42", "gap_at_Γ_eV": {"r²SCAN+rVV10": 2.71, "PBE0-D3(BJ)": 4.29}}, "atoms_about_M_at_the_top_Å": "B(M) 0.00 0.00 0.00; N -0.40 -0.47 -1.37; O(Y) -0.19 1.50 0.20; N 1.29 -0.37 0.73; H(H) -1.09 0.83 0.71; C(X) -1.62 -0.38 0.97; C 0.56 2.27 1.13; B 0.53 -0.61 -2.50; Si -1.04 -2.15 1.41; H 0.79 1.71 2.03; Si 1.24 -1.38 2.10; Si -2.05 -0.21 -1.92; Si 2.85 0.04 -0.05; B -2.99 -0.07 0.24; H 1.49 2.58 0.67; N -2.84 0.83 -0.90; Si -1.64 0.12 2.80; N -0.46 -1.21 3.01; Si 1.26 2.29 -2.19; H -0.02 3.16 1.38; N 0.24 3.42 -1.34; N -2.15 3.09 -0.38; B -1.21 3.30 -1.50; H -1.43 2.47 2.59; B -3.19 2.14 -0.45; N -1.21 1.75 3.28; N -2.52 -2.87 1.92; N -4.38 -0.49 0.39; N -3.08 -0.51 3.49", "rates": {"25 °C": {"log10_prefactor_per_s": 13.3, "log10_rate_once_there_per_s": -44.4, "log10_rate_at_1_bar_per_s": -44.4, "its_range_over_the_methods": [-45.3, -42.1], "free_energy_of_reaction_eV": 2.08}, "400 °C": {"log10_prefactor_per_s": 12.2, "log10_rate_once_there_per_s": -13.3, "log10_rate_at_1_bar_per_s": -14.9, "its_range_over_the_methods": [-18.4, -14.1], "free_energy_of_reaction_eV": 2.87}, "900 °C": {"log10_prefactor_per_s": 11.9, "log10_rate_once_there_per_s": -2.8, "log10_rate_at_1_bar_per_s": -7.1, "its_range_over_the_methods": [-9.1, -6.7], "free_energy_of_reaction_eV": 3.9}}}}, {"cell": 3, "atoms_M_and_X": [38, 101], "chosen_for": "being typical", "outcome": "The path has one saddle. The barrier counts from another minimum of the molecule's, which lies 0.15 eV under the path's start.", "over_the_free_gas_and_the_bare_film_eV": {"before the top": {"r²SCAN+rVV10": -0.87, "r²SCAN": -0.46, "rev-vdW-DF2": -0.86, "PBE0-D3(BJ)": -0.83}, "top": {"r²SCAN+rVV10": 1.34, "r²SCAN": 1.81, "rev-vdW-DF2": 1.48, "PBE0-D3(BJ)": 1.33}, "products": {"r²SCAN+rVV10": 0.67, "r²SCAN": 1.1, "rev-vdW-DF2": 0.99, "PBE0-D3(BJ)": 0.58}}, "barrier_eV": {"r²SCAN+rVV10": 2.21, "r²SCAN": 2.28, "rev-vdW-DF2": 2.34, "PBE0-D3(BJ)": 2.15}, "r²SCAN+rVV10": {"zero-point_energies_to_add_eV": {"before the top": 0.04, "top": -0.03, "products": 0.11}, "top's_imaginary_wavenumber_with_the_rest_of_the_film_held_per_cm": 663, "bare_film": {"M's_neighbours_Å": "N 1.42, N 1.51, C 1.60", "X's_neighbours_Å": "B 1.54, B 1.60, B 1.61, B 1.72", "angles_at_X_from_M_degrees": [108, 118, 119], "distances_Å": {"M–X": 1.6}, "Bader_charges": {"M": 2.16, "X": -2.48}, "gap_at_Γ_eV": {"r²SCAN+rVV10": 2.25, "PBE0-D3(BJ)": 3.82}}, "before the top": {"distances_Å": {"M–X": 1.6, "M–Y": 5.67, "Y–H": 0.98, "X–H": 5.77}, "Bader_charges": {"M": 2.16, "X": -2.48, "Y": -1.19, "H": 0.61}, "Y's_neighbours_Å": "H 0.98, C 1.43", "gap_at_Γ_eV": {"r²SCAN+rVV10": 2.26, "PBE0-D3(BJ)": 3.84}}, "top": {"distances_Å": {"M–X": 1.86, "M–Y": 1.63, "Y–H": 1.32, "X–H": 1.25}, "Bader_charges": {"M": 2.23, "X": -2.29, "Y": -1.25, "H": 0.42}, "gap_at_Γ_eV": {"r²SCAN+rVV10": 2.23, "PBE0-D3(BJ)": 3.79}}, "products": {"distances_Å": {"M–X": 2.59, "M–Y": 1.39, "Y–H": 2.12, "X–H": 1.07}, "Bader_charges": {"M": 2.31, "X": -1.9, "Y": -1.36, "H": -0.07}, "Y's_neighbours_Å": "B 1.39, C 1.42", "gap_at_Γ_eV": {"r²SCAN+rVV10": 2.26, "PBE0-D3(BJ)": 3.83}}, "atoms_about_M_at_the_top_Å": "B(M) 0.00 0.00 0.00; N 1.01 -0.20 0.99; N 0.41 0.81 -1.21; H(H) -1.45 -0.49 0.20; O(Y) -1.25 0.68 0.78; C(X) -1.00 -1.54 -0.31; B 1.70 1.09 1.09; C -1.34 0.28 2.13; H -1.09 -0.80 2.25; B -0.10 -2.77 -0.26; H -0.61 0.80 2.75; Si 1.53 0.48 -2.50; B -1.98 -1.55 -1.59; B -1.82 -2.21 1.11; N 0.97 -2.87 0.69; H -2.80 1.52 0.36; H -2.36 0.43 2.48; N -3.28 -0.94 -1.36; N -3.18 -1.72 1.27; N -1.84 -2.56 -2.58; N -3.54 2.23 0.34; B -1.78 -3.59 -1.49; C -1.45 -3.61 1.80; C -0.35 -4.13 -1.18; N -1.75 3.09 2.47; Si -3.81 -2.14 -0.28; H -1.98 2.36 3.14; N -2.82 -3.59 -0.50", "rates": {"25 °C": {"log10_prefactor_per_s": 11.8, "log10_rate_once_there_per_s": -25.5, "log10_rate_at_1_bar_per_s": -25.5, "its_range_over_the_methods": [-27.8, -24.6], "free_energy_of_reaction_eV": 1.37}, "400 °C": {"log10_prefactor_per_s": 10.8, "log10_rate_once_there_per_s": -5.8, "log10_rate_at_1_bar_per_s": -7.2, "its_range_over_the_methods": [-10.7, -7.1], "free_energy_of_reaction_eV": 2.15}, "900 °C": {"log10_prefactor_per_s": 10.4, "log10_rate_once_there_per_s": 0.9, "log10_rate_at_1_bar_per_s": -2.8, "its_range_over_the_methods": [-4.8, -2.7], "free_energy_of_reaction_eV": 3.15}}}}, {"cell": 3, "atoms_M_and_X": [42, 100], "chosen_for": "a low top", "outcome": "By DFT, the molecule splits at another bond first, so only these products are given, as DFT relaxed them from the potential's.", "over_the_free_gas_and_the_bare_film_eV": {"products": {"r²SCAN+rVV10": -2.08, "r²SCAN": -1.64, "rev-vdW-DF2": -1.81, "PBE0-D3(BJ)": -2.06}}, "r²SCAN+rVV10": {"zero-point_energies_to_add_eV": {"products": 0.13}, "bare_film": {"M's_neighbours_Å": "N 1.46, C 1.64, C 1.72", "X's_neighbours_Å": "B 1.63, B 1.64, Si 1.90, Si 1.98", "angles_at_X_from_M_degrees": [91, 117, 121], "distances_Å": {"M–X": 1.64}, "Bader_charges": {"M": 1.93, "X": -2.56}, "gap_at_Γ_eV": {"r²SCAN+rVV10": 2.25, "PBE0-D3(BJ)": 3.82}}, "products": {"distances_Å": {"M–X": 3.01, "M–Y": 1.37, "Y–H": 2.55, "X–H": 1.1}, "Bader_charges": {"M": 2.14, "X": -2.05, "Y": -1.38, "H": 0.03}, "Y's_neighbours_Å": "B 1.37, C 1.43", "gap_at_Γ_eV": {"r²SCAN+rVV10": 2.17, "PBE0-D3(BJ)": 3.74}}, "atoms_about_M_in_the_products_Å": "B(M) 0.00 0.00 0.00; O(Y) 0.52 0.79 0.99; N -1.33 -0.55 0.19; C 0.89 -0.31 -1.38; H(H) 0.45 -1.76 0.92; C -0.21 1.10 2.18; B 2.02 0.81 -1.32; Si -1.92 -1.13 -1.32; B -0.09 -0.45 -2.65; B 1.68 -1.68 -1.25; H -0.96 2.43 -0.65; H -1.13 1.64 1.96; H -0.44 0.20 2.75; N -1.44 0.07 -2.43; Si -2.35 -0.92 1.49; N 2.85 0.82 -0.18; C(X) 0.42 -2.85 0.87; N -0.90 -2.53 -1.50; H 0.46 1.71 2.81; N 2.78 -1.84 -0.30; B -0.43 -3.37 -0.39; N -1.49 -1.80 2.86; H -0.07 3.23 1.91; Si -0.22 -3.09 2.60; Si 2.30 -3.27 0.62; N -0.36 -4.76 -0.80; N 1.28 -3.44 3.49; N 2.28 -4.88 -0.01", "rates": {"25 °C": {"free_energy_of_reaction_eV": -1.38}, "400 °C": {"free_energy_of_reaction_eV": -0.61}, "900 °C": {"free_energy_of_reaction_eV": 0.37}}}}], "run_times": ["r²SCAN+rVV10 relaxation of the film alone, in VASP, 3 runs (124 atoms): 231 to 258 s each on 16 vCPUs (AMD EPYC, Intel Xeon).", "a search for the reaction's paths with the learned potential PET-MAD and D3(BJ), 3 runs (130 atoms): 4,689 to 5,653 s each on 8 vCPUs (AMD EPYC).", "r²SCAN+rVV10 search for the saddle and its two sides, in VASP, with the learned potential PET-MAD choosing the steps, 6 runs (130 atoms): 1,963 to 4,830 s each on 16 vCPUs (AMD EPYC, Intel Xeon).", "r²SCAN+rVV10 relaxation of the products, in VASP, with the learned potential PET-MAD choosing the steps, 7 runs (130 atoms): 204 to 834 s each on 16 vCPUs (AMD EPYC).", "single points in r²SCAN+rVV10, then rev-vdW-DF2, then r²SCAN, then PBE0-D3(BJ), in VASP, 21 runs (6 to 130 atoms): 226 to 1,630 s each on 16 vCPUs (AMD EPYC, Intel Xeon).", "r²SCAN+rVV10 vibrations of the reacting atoms, by finite differences, in VASP, 24 runs (124 to 130 atoms): 549 to 2,722 s each on 16 vCPUs (AMD EPYC, Intel Xeon).", "r²SCAN+rVV10 single points with no spin, opposed spins and as a triplet, in VASP, 12 runs (130 atoms): 351 to 1,631 s each on 16 vCPUs (AMD EPYC, Intel Xeon).", "r²SCAN+rVV10 relaxation of the film once the gas is taken out, in VASP, with the learned potential PET-MAD choosing the steps, 7 runs (124 atoms): 173 to 658 s each on 16 vCPUs (AMD EPYC).", "a search for the molecule's other poses with the learned potential PET-MAD and D3(BJ), 5 runs (130 atoms): 111 to 210 s each on 4 vCPUs (AMD EPYC).", "r²SCAN+rVV10 relaxation of the intact molecule, in VASP, with the learned potential PET-MAD choosing the steps, 2 runs (130 atoms): 124 to 183 s each on 16 vCPUs (AMD EPYC).", "r²SCAN+rVV10 relaxation and vibrations of the free gas, in VASP (6 atoms): 964 s on 16 vCPUs (AMD EPYC)."]}